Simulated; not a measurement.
{"series": "On the fivefold site of the (01-12) face of a trifluoride of corner-sharing octahedra, SiCl₄ hands one Cl to a metal atom, and leaves with one of the surface's halogen atoms", "what_changes": "the compound", "about": "These values are gathered from the members' own records, and the series may have further members that aren't given here. A pair of members is compared in the methods that have both. The methods disagree on it if two put it in opposite orders, each by more than any stated margin, and it's otherwise too close to tell if one is within that margin. Signs are counted likewise. A percentage is null where the mean size is within the margin. Agreement between methods doesn't show that they're right.", "quantities": [{"quantity": "the barrier from the lowest earlier minimum on the surface to the saddle, in eV", "methods_and_checks": ["A model of a step in thermal atomic layer etching. Materials and reagents are varied systematically, so this pair needn't be a known or workable etch. A star marks what is bound to the surface. Each gas is the one written molecule, though some would condense or form dimers, as those of Al and Ga do strongly. Plane-wave PAW DFT on slabs in the DFT code, with no zero-point terms. A learned potential proposed the structures, r²SCAN+rVV10 converged them, and any other method is a single point on those. This sort missed our check against the temperatures at which chlorosilanes begin to exchange Cl for F on fluoride powders, which tests only an order. Over 14 cases, the path's highest point over the free reagent in r²SCAN+rVV10 put 16 of 22 like pairs (73%) in the measured order, where the mark was 75% and chance gives 50%. No other reagent or sort of surface was tested. Si(CH₃)₄, which doesn't react, lay above SiCl₄ on 5 of the 5 fluorides that have both values, where the mark was 5 of 6. No single step's measured barrier was found. RPBE has no dispersion term, so can put a state that dispersion binds, as it does a large adsorbed molecule, far too high. The methods' agreement is therefore also counted without it. A search with twice the effort and another seed led DFT to a highest saddle or a product over 0.1 eV lower in 8 of 28 repeated cases (by up to 1.19 eV), and to another sort of outcome in 3. On bare oxides alone, it found a lower one in 4 of 7. "], "members": [{"member": "AlF₃", "note": "F* + SiCl₄ → Cl* + SiFCl₃. Si goes to a terminal F that isn't bonded to that Al atom. In r²SCAN+rVV10 this path's own products lie 0.2 eV above the saddle. Once the gas had left, the ligand moved to another atom.", "r²SCAN+rVV10": 0.27, "HSE06-D3(BJ)": 0.38, "rev-vdW-DF2": 0.36, "RPBE": 0.83, "ωB97M-V": 0.26}, {"member": "GaF₃", "note": "F* + SiCl₄ → Cl* + SiFCl₃. Si goes to a terminal F that isn't bonded to that Ga atom.", "r²SCAN+rVV10": 0.35, "HSE06-D3(BJ)": 0.36, "rev-vdW-DF2": 0.38, "RPBE": 0.7, "ωB97M-V": 0.34}], "agreement": {"margin": 0.03, "all methods but RPBE": {"on_each_member's_sign": {"agree": 2, "disagree": 0}, "on_each_pair's_order": {"agree": 0, "disagree": 0, "too_close_to_tell": 1}}, "all methods": {"on_each_member's_sign": {"agree": 2, "disagree": 0}, "on_each_pair's_order": {"agree": 0, "disagree": 1}}, "HSE06-D3(BJ) against r²SCAN+rVV10": {"on_each_member's_sign": {"agree": 2, "disagree": 0}, "on_each_pair's_order": {"agree": 0, "disagree": 0, "too_close_to_tell": 1}, "mean_difference": 0.06, "mean_absolute_difference_as_percent_of_the_mean_size": 19.4, "mean_absolute_difference_in_changes_between_members_as_percent_of_their_mean_size": 125.0}, "rev-vdW-DF2 against r²SCAN+rVV10": {"on_each_member's_sign": {"agree": 2, "disagree": 0}, "on_each_pair's_order": {"agree": 0, "disagree": 0, "too_close_to_tell": 1}, "mean_difference": 0.06, "mean_absolute_difference_as_percent_of_the_mean_size": 19.4, "mean_absolute_difference_in_changes_between_members_as_percent_of_their_mean_size": 75.0}, "ωB97M-V against r²SCAN+rVV10": {"on_each_member's_sign": {"agree": 2, "disagree": 0}, "on_each_pair's_order": {"agree": 1, "disagree": 0}, "mean_difference": -0.01, "mean_absolute_difference_as_percent_of_the_mean_size": 3.2, "mean_absolute_difference_in_changes_between_members_as_percent_of_their_mean_size": 0.0}, "RPBE against r²SCAN+rVV10": {"on_each_member's_sign": {"agree": 2, "disagree": 0}, "on_each_pair's_order": {"agree": 0, "disagree": 1}, "mean_difference": 0.455, "mean_absolute_difference_as_percent_of_the_mean_size": 146.8, "mean_absolute_difference_in_changes_between_members_as_percent_of_their_mean_size": 262.5}}}, {"quantity": "the largest rise on the whole way from the reactants to the products, any desorption included, in eV", "methods_and_checks": ["A model of a step in thermal atomic layer etching. Materials and reagents are varied systematically, so this pair needn't be a known or workable etch. A star marks what is bound to the surface. Each gas is the one written molecule, though some would condense or form dimers, as those of Al and Ga do strongly. Plane-wave PAW DFT on slabs in the DFT code, with no zero-point terms. A learned potential proposed the structures, r²SCAN+rVV10 converged them, and any other method is a single point on those. This sort missed our check against the temperatures at which chlorosilanes begin to exchange Cl for F on fluoride powders, which tests only an order. Over 14 cases, the path's highest point over the free reagent in r²SCAN+rVV10 put 16 of 22 like pairs (73%) in the measured order, where the mark was 75% and chance gives 50%. No other reagent or sort of surface was tested. Si(CH₃)₄, which doesn't react, lay above SiCl₄ on 5 of the 5 fluorides that have both values, where the mark was 5 of 6. No single step's measured barrier was found. RPBE has no dispersion term, so can put a state that dispersion binds, as it does a large adsorbed molecule, far too high. The methods' agreement is therefore also counted without it. A search with twice the effort and another seed led DFT to a highest saddle or a product over 0.1 eV lower in 8 of 28 repeated cases (by up to 1.19 eV), and to another sort of outcome in 3. On bare oxides alone, it found a lower one in 4 of 7. "], "members": [{"member": "AlF₃", "note": "F* + SiCl₄ → Cl* + SiFCl₃. Si goes to a terminal F that isn't bonded to that Al atom. In r²SCAN+rVV10 this path's own products lie 0.2 eV above the saddle. Once the gas had left, the ligand moved to another atom. In r²SCAN+rVV10 it is the leaving molecule's desorption (with any later settling of the surface), after the exchange, from the most strongly bound state that a separate search found, into which no path was calculated. Along the path alone it's 0.50 eV.", "r²SCAN+rVV10": 1.18, "HSE06-D3(BJ)": 1.08, "rev-vdW-DF2": 0.94, "RPBE": 1.22, "ωB97M-V": 1.15}, {"member": "GaF₃", "note": "F* + SiCl₄ → Cl* + SiFCl₃. Si goes to a terminal F that isn't bonded to that Ga atom. In r²SCAN+rVV10 it is the leaving molecule's desorption (with any later settling of the surface), after the exchange, from the most strongly bound state that a separate search found, into which no path was calculated. Along the path alone it's 0.54 eV.", "r²SCAN+rVV10": 1.01, "HSE06-D3(BJ)": 0.88, "rev-vdW-DF2": 0.74, "RPBE": 1.13, "ωB97M-V": 0.97}], "agreement": {"margin": 0.03, "all methods but RPBE": {"on_each_member's_sign": {"agree": 2, "disagree": 0}, "on_each_pair's_order": {"agree": 1, "disagree": 0}}, "all methods": {"on_each_member's_sign": {"agree": 2, "disagree": 0}, "on_each_pair's_order": {"agree": 1, "disagree": 0}}, "HSE06-D3(BJ) against r²SCAN+rVV10": {"on_each_member's_sign": {"agree": 2, "disagree": 0}, "on_each_pair's_order": {"agree": 1, "disagree": 0}, "mean_difference": -0.115, "mean_absolute_difference_as_percent_of_the_mean_size": 10.5, "mean_absolute_difference_in_changes_between_members_as_percent_of_their_mean_size": 17.6}, "rev-vdW-DF2 against r²SCAN+rVV10": {"on_each_member's_sign": {"agree": 2, "disagree": 0}, "on_each_pair's_order": {"agree": 1, "disagree": 0}, "mean_difference": -0.255, "mean_absolute_difference_as_percent_of_the_mean_size": 23.3, "mean_absolute_difference_in_changes_between_members_as_percent_of_their_mean_size": 17.6}, "ωB97M-V against r²SCAN+rVV10": {"on_each_member's_sign": {"agree": 2, "disagree": 0}, "on_each_pair's_order": {"agree": 1, "disagree": 0}, "mean_difference": -0.035, "mean_absolute_difference_as_percent_of_the_mean_size": 3.2, "mean_absolute_difference_in_changes_between_members_as_percent_of_their_mean_size": 5.9}, "RPBE against r²SCAN+rVV10": {"on_each_member's_sign": {"agree": 2, "disagree": 0}, "on_each_pair's_order": {"agree": 1, "disagree": 0}, "mean_difference": 0.08, "mean_absolute_difference_as_percent_of_the_mean_size": 7.3, "mean_absolute_difference_in_changes_between_members_as_percent_of_their_mean_size": 47.1}}}, {"quantity": "the saddle's energy from the gas, in eV", "methods_and_checks": ["A model of a step in thermal atomic layer etching. Materials and reagents are varied systematically, so this pair needn't be a known or workable etch. A star marks what is bound to the surface. Each gas is the one written molecule, though some would condense or form dimers, as those of Al and Ga do strongly. Plane-wave PAW DFT on slabs in the DFT code, with no zero-point terms. A learned potential proposed the structures, r²SCAN+rVV10 converged them, and any other method is a single point on those. This sort missed our check against the temperatures at which chlorosilanes begin to exchange Cl for F on fluoride powders, which tests only an order. Over 14 cases, the path's highest point over the free reagent in r²SCAN+rVV10 put 16 of 22 like pairs (73%) in the measured order, where the mark was 75% and chance gives 50%. No other reagent or sort of surface was tested. Si(CH₃)₄, which doesn't react, lay above SiCl₄ on 5 of the 5 fluorides that have both values, where the mark was 5 of 6. No single step's measured barrier was found. RPBE has no dispersion term, so can put a state that dispersion binds, as it does a large adsorbed molecule, far too high. The methods' agreement is therefore also counted without it. A search with twice the effort and another seed led DFT to a highest saddle or a product over 0.1 eV lower in 8 of 28 repeated cases (by up to 1.19 eV), and to another sort of outcome in 3. On bare oxides alone, it found a lower one in 4 of 7. "], "members": [{"member": "AlF₃", "note": "F* + SiCl₄ → Cl* + SiFCl₃. Si goes to a terminal F that isn't bonded to that Al atom. In r²SCAN+rVV10 this path's own products lie 0.2 eV above the saddle. Once the gas had left, the ligand moved to another atom.", "r²SCAN+rVV10": -0.42, "HSE06-D3(BJ)": -0.26, "rev-vdW-DF2": -0.15, "RPBE": 1.22, "ωB97M-V": -0.41}, {"member": "GaF₃", "note": "F* + SiCl₄ → Cl* + SiFCl₃. Si goes to a terminal F that isn't bonded to that Ga atom.", "r²SCAN+rVV10": -0.39, "HSE06-D3(BJ)": -0.27, "rev-vdW-DF2": -0.15, "RPBE": 1.13, "ωB97M-V": -0.35}], "agreement": {"margin": 0.03, "all methods but RPBE": {"on_each_member's_sign": {"agree": 2, "disagree": 0}, "on_each_pair's_order": {"agree": 0, "disagree": 0, "too_close_to_tell": 1}}, "all methods": {"on_each_member's_sign": {"agree": 0, "disagree": 2}, "on_each_pair's_order": {"agree": 0, "disagree": 1}}, "HSE06-D3(BJ) against r²SCAN+rVV10": {"on_each_member's_sign": {"agree": 2, "disagree": 0}, "on_each_pair's_order": {"agree": 0, "disagree": 0, "too_close_to_tell": 1}, "mean_difference": 0.14, "mean_absolute_difference_as_percent_of_the_mean_size": 34.6, "mean_absolute_difference_in_changes_between_members_as_percent_of_their_mean_size": null}, "rev-vdW-DF2 against r²SCAN+rVV10": {"on_each_member's_sign": {"agree": 2, "disagree": 0}, "on_each_pair's_order": {"agree": 0, "disagree": 0, "too_close_to_tell": 1}, "mean_difference": 0.255, "mean_absolute_difference_as_percent_of_the_mean_size": 63.0, "mean_absolute_difference_in_changes_between_members_as_percent_of_their_mean_size": null}, "ωB97M-V against r²SCAN+rVV10": {"on_each_member's_sign": {"agree": 2, "disagree": 0}, "on_each_pair's_order": {"agree": 0, "disagree": 0, "too_close_to_tell": 1}, "mean_difference": 0.025, "mean_absolute_difference_as_percent_of_the_mean_size": 6.2, "mean_absolute_difference_in_changes_between_members_as_percent_of_their_mean_size": null}, "RPBE against r²SCAN+rVV10": {"on_each_member's_sign": {"agree": 0, "disagree": 2}, "on_each_pair's_order": {"agree": 0, "disagree": 0, "too_close_to_tell": 1}, "mean_difference": 1.58, "mean_absolute_difference_as_percent_of_the_mean_size": 390.1, "mean_absolute_difference_in_changes_between_members_as_percent_of_their_mean_size": null}}}, {"quantity": "the adsorption energy, in eV", "methods_and_checks": ["A model of a step in thermal atomic layer etching. Materials and reagents are varied systematically, so this pair needn't be a known or workable etch. A star marks what is bound to the surface. Each gas is the one written molecule, though some would condense or form dimers, as those of Al and Ga do strongly. Plane-wave PAW DFT on slabs in the DFT code, with no zero-point terms. A learned potential proposed the structures, r²SCAN+rVV10 converged them, and any other method is a single point on those. This sort missed our check against the temperatures at which chlorosilanes begin to exchange Cl for F on fluoride powders, which tests only an order. Over 14 cases, the path's highest point over the free reagent in r²SCAN+rVV10 put 16 of 22 like pairs (73%) in the measured order, where the mark was 75% and chance gives 50%. No other reagent or sort of surface was tested. Si(CH₃)₄, which doesn't react, lay above SiCl₄ on 5 of the 5 fluorides that have both values, where the mark was 5 of 6. No single step's measured barrier was found. RPBE has no dispersion term, so can put a state that dispersion binds, as it does a large adsorbed molecule, far too high. The methods' agreement is therefore also counted without it. A search with twice the effort and another seed led DFT to a highest saddle or a product over 0.1 eV lower in 8 of 28 repeated cases (by up to 1.19 eV), and to another sort of outcome in 3. On bare oxides alone, it found a lower one in 4 of 7. "], "members": [{"member": "AlF₃", "note": "F* + SiCl₄ → Cl* + SiFCl₃. Once the gas had left, the ligand moved to another atom.", "r²SCAN+rVV10": -0.69, "HSE06-D3(BJ)": -0.64, "rev-vdW-DF2": -0.52, "RPBE": 0.39, "ωB97M-V": -0.67}, {"member": "GaF₃", "note": "F* + SiCl₄ → Cl* + SiFCl₃.", "r²SCAN+rVV10": -0.74, "HSE06-D3(BJ)": -0.64, "rev-vdW-DF2": -0.54, "RPBE": 0.44, "ωB97M-V": -0.69}], "agreement": {"margin": 0.03, "all methods but RPBE": {"on_each_member's_sign": {"agree": 2, "disagree": 0}, "on_each_pair's_order": {"agree": 0, "disagree": 0, "too_close_to_tell": 1}}, "all methods": {"on_each_member's_sign": {"agree": 0, "disagree": 2}, "on_each_pair's_order": {"agree": 0, "disagree": 1}}, "HSE06-D3(BJ) against r²SCAN+rVV10": {"on_each_member's_sign": {"agree": 2, "disagree": 0}, "on_each_pair's_order": {"agree": 0, "disagree": 0, "too_close_to_tell": 1}, "mean_difference": 0.075, "mean_absolute_difference_as_percent_of_the_mean_size": 10.5, "mean_absolute_difference_in_changes_between_members_as_percent_of_their_mean_size": 100.0}, "rev-vdW-DF2 against r²SCAN+rVV10": {"on_each_member's_sign": {"agree": 2, "disagree": 0}, "on_each_pair's_order": {"agree": 0, "disagree": 0, "too_close_to_tell": 1}, "mean_difference": 0.185, "mean_absolute_difference_as_percent_of_the_mean_size": 25.9, "mean_absolute_difference_in_changes_between_members_as_percent_of_their_mean_size": 60.0}, "ωB97M-V against r²SCAN+rVV10": {"on_each_member's_sign": {"agree": 2, "disagree": 0}, "on_each_pair's_order": {"agree": 0, "disagree": 0, "too_close_to_tell": 1}, "mean_difference": 0.035, "mean_absolute_difference_as_percent_of_the_mean_size": 4.9, "mean_absolute_difference_in_changes_between_members_as_percent_of_their_mean_size": 60.0}, "RPBE against r²SCAN+rVV10": {"on_each_member's_sign": {"agree": 0, "disagree": 2}, "on_each_pair's_order": {"agree": 0, "disagree": 1}, "mean_difference": 1.13, "mean_absolute_difference_as_percent_of_the_mean_size": 158.0, "mean_absolute_difference_in_changes_between_members_as_percent_of_their_mean_size": 200.0}}}]}